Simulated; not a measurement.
{"step": "SiHCl3* → SiHCl2* + Cl*", "face": "tetragonal MoSi₂(112)", "about": "Part of a network of reactions for the thermal atomic layer deposition of MoSi2 on itself. The slab was cut from the crystal at rev-vdW-DF2's lattice (a = 3.215, c = 7.867 Å), and is 8.3 Å thick, with its lowest 57% of atoms held and Si outermost. In rev-vdW-DF2 it had the lowest surface energy of 19 endings of 9 low-index faces that aren't polar, each in its smallest cell, at chemical potentials midway between those of the film's equilibria with its two neighbouring solids. In rev-vdW-DF2's tests of this slab with Cl, CO and an adatom, a finer k-mesh than the energies' moved an energy of adsorption by up to 0.02 eV (1.8%), a wider cell (where the site was the same) by 0.03 eV (2.3%), and more held layers by 0.09 eV (7.4%), where the percentages are of those energies' mean size. Its outer atoms shift off their symmetric places, in patterns that lie within 0.02 eV a cell of one another. The film is taken to be this form of the crystal, though it may grow in another, or be amorphous.", "method": "Plane-wave PAW DFT in our DFT code. rev-vdW-DF2 made the structures and vibrations, from starts that learned potentials proposed, and r²SCAN+rVV10, optB88-vdW and RPBE are single points on those structures. optB88-vdW is close kin to rev-vdW-DF2, so their agreement shows little, and RPBE has no dispersion, so it binds large fragments too weakly. A star marks what is adsorbed. Each fragment is alone in its cell on a clean face, where a film that grows is crowded and rough. Energies are electronic, with no zero-point energy unless they say so. The slab is Mo24Si60, with its lowest 48 atoms held, in a cell of 1.24 nm² by 27.5 Å, with a dipole correction. Its k-mesh is 2×2 shifted for structures and 3×3 for energies, which are extrapolated from a Gaussian smearing of 0.2 eV. Each energy had a search for lower electronic states. rev-vdW-DF2's also tested for a magnet, and the other methods have spin only where it found one. Wavenumbers are with the slab held still, so by the reduced mass the stretch of a bond to one of its atoms is too low, by up to about half where that atom is much the lighter. Reactants and products are each at their lowest found, and apart, from runs that aren't among those timed here. For a metal complex that any cycle doses, a whole silane, H2, O2, O3 and N2O, that is only among the forms in which it lands from the gas. Free molecules and solids were relaxed in rev-vdW-DF2 too, in cells and meshes of their own, and each method has one cutoff for them and the slab. Atoms count as bonded within 1.22 times the sum of their covalent radii plus 0.1 Å, and hollows of different stacking aren't told apart.", "search": "The learned potential PET-MAD began 18 scans and 40 guesses with the bonds half made, and refined the lowest, which it also tried at 24 other places. Another learned potential climbed from 32 copies of the lowest tops. DFT tried 3 of the lowest paths, and a lower one may exist. Moves between sites and conformers are taken to be faster than the step. One calculator jumped between all these structures, which is the likely cause of any warning on its trajectory's energy.", "known_errors": ["Against 15 barriers of small molecules on Ru, Rh, Ir and NiAl, derived from measurements (three are those of functionals that match molecular beams, one of them RPBE), the mean absolute error was 0.41 eV (46% of the mean size) in rev-vdW-DF2, 0.50 (55%) in r²SCAN+rVV10, 0.35 (39%) in optB88-vdW and 0.16 (18%) in RPBE. On average rev-vdW-DF2 put the 7 from the gas 0.56 eV (77%) too low, the 5 splittings on the surface 0.29 eV (31%) too low and the 3 recombinations 0.28 eV (22%) too high. In rev-vdW-DF2, 29 differences between them of over 0.2 eV (0.87 on average) were 58% off, and 86% had the right sign. So rev-vdW-DF2 missed our pass mark (0.2 eV and 25%, with differences under 50% off and 85% right in sign). RPBE met it. Trends between faces are barely tested. No measured case had a halogen, a precursor or a large ligand, or was on Mo or a silicide.", "A random 162 steps were searched again on PET-MAD alone, about three times as hard and from another seed. In rev-vdW-DF2 its top was over 0.1 eV lower (about 14% of a typical barrier) in 24, and that much higher in 11. Only 10 of the lower ones were converged saddles that lead to the products, and those were at most 0.5 eV lower.", "As a test of the program alone, VASP made r²SCAN+rVV10 single points on the same structures for 1099 steps of smaller fragments without spin. Its barriers differed from our DFT code's by a mean 0.004 eV (0.6% of their mean size), and by at most 0.03."], "outcome": "The top is a saddle that was converged on DFT's forces, with a negative curvature along its mode. DFT relaxations from its two sides gave the structures before and after it. Those could stop at 0.05 eV/Å, so either may be a shelf and no true minimum.", "top_above_the_reactants_eV": {"rev-vdW-DF2": 0.56, "r²SCAN+rVV10": 0.69, "optB88-vdW": 0.65, "RPBE": 0.81, "range": "0.25 eV, 37% of their mean size (0.13 eV without RPBE)"}, "top_above_the_free_molecule_eV": {"rev-vdW-DF2": 0.17, "r²SCAN+rVV10": 0.28, "optB88-vdW": 0.15, "RPBE": 1.04, "range": "0.89 eV, 217% of their mean size (0.13 eV without RPBE)", "signs": "agree"}, "reaction_energy_eV": {"rev-vdW-DF2": -1.3, "r²SCAN+rVV10": -1.4, "optB88-vdW": -1.29, "RPBE": -1.25, "range": "0.15 eV, 11% of their mean size (0.11 eV without RPBE)", "signs": "agree"}, "rates": {"about": "By transition-state theory, at kT/h over the highest in free energy of the top and the two sides, with no tunnelling, diffusion or count of equivalent paths. Where two fragments meet, a constant is per site, and is to be multiplied by both coverages. The adsorbate's atoms vibrate harmonically on a rigid slab, with imaginary modes and those under 50 cm⁻¹ raised to that, which understates the entropy of what is loosely bound.", "°C": [200, 300, 400], "forward": {"rev-vdW-DF2_zero_point_change_to_the_top_eV": -0.06, "rev-vdW-DF2_prefactor_over_the_top_at_300_°C_per_s": "1.2e+12", "log10_rate_constant_per_s": {"rev-vdW-DF2": [6.7, 7.7, 8.3], "r²SCAN+rVV10": [5.3, 6.5, 7.4], "optB88-vdW": [5.8, 6.9, 7.7], "RPBE": [4.0, 5.5, 6.5], "range": [2.7, 2.2, 1.8], "range_without_RPBE": [1.4, 1.2, 0.9]}}, "backward": {"rev-vdW-DF2_zero_point_change_to_the_top_eV": -0.04, "rev-vdW-DF2_prefactor_over_the_top_at_300_°C_per_s": "2.8e+12", "log10_rate_constant_per_s": {"rev-vdW-DF2": [-7.0, -3.6, -1.2], "r²SCAN+rVV10": [-9.5, -5.6, -2.9], "optB88-vdW": [-7.8, -4.3, -1.8], "RPBE": [-9.1, -5.3, -2.7], "range": [2.5, 2.0, 1.7], "range_without_RPBE": [2.5, 2.0, 1.7]}}, "from_the_gas": {"about": "Of an ideal gas that is trapped at every collision, and then either leaves or takes this step, on 15 sites a nm².", "collisions_per_site_and_s_at_10_Pa": [6900.0, 6300.0, 5800.0], "log10_chance_per_collision": {"rev-vdW-DF2": [-5.6, -5.2, -4.8], "r²SCAN+rVV10": [-6.9, -6.2, -5.7], "optB88-vdW": [-5.4, -5.0, -4.7], "RPBE": [-14.9, -12.8, -11.3], "range": [9.5, 7.8, 6.6], "range_without_RPBE": [1.5, 1.2, 1.0]}}}, "in_rev-vdW-DF2": {"apart": {"SiHCl3*": "no bond to the slab", "Cl*": "Cl to 1 Si", "SiHCl2*": "Si to 1 Si"}, "along_the_path": {"before": {"eV_against_the_top_on_the_structures_mesh": -0.58, "parting_Cl1–Si2_Å": 2.05, "bonded": "no bond to the slab"}, "top": {"eV_against_the_top_on_the_structures_mesh": 0.0, "parting_Cl1–Si2_Å": 2.26, "bonded": "Cl to 1 Si; Si to 1 Si"}, "after": {"eV_against_the_top_on_the_structures_mesh": -1.05, "parting_Cl1–Si2_Å": 3.86, "bonded": "Cl to 1 Si; Si to 1 Si"}}, "at_the_top": {"bonds_to_the_slab_Å": {"Cl1–Si(s)": [2.49], "Si2–Si(s)": [2.85]}, "own_bonds_Å": {"Cl1–Si2": 2.26, "Si2–H3": 1.51, "Si2–Cl4": 2.08, "Si2–Cl5": 2.07}, "bader_charge_e": -0.29, "bader_charges_e": {"Cl1": -0.67, "Si2": 2.41, "H3": -0.57, "Cl4": -0.73, "Cl5": -0.73}, "work_function_eV": {"clean": 4.58, "with_it": 4.92}, "largest_move_of_a_slab_atom_Å": 0.11, "wavenumbers_cm-1": "161i 17 37 44 62 110 156 167 223 237 433 516 575 757 1899", "structure_Å": "Cl1 0.00 0.00 2.36; Si2 -2.26 -0.02 2.26; H3 -3.43 -0.46 1.41; Cl4 -2.43 -1.45 3.76; Cl5 -2.69 1.82 3.10; Si(s) 0.76 0.02 -0.01; Si(s) -1.84 0.89 -0.41"}}, "notes": ["SiHCl3* is taken as it lands from the gas, with no full bond from its Si to the slab. A form with one may be much lower, and may be the one in which it lands on another face.", "In RPBE the reactant lies above the free molecule at this structure, so that method's rates here mean little."], "run_times": ["a search for a fragment's poses with the learned potential PET-MAD (89 atoms): 430 s on 16 vCPUs (AMD EPYC).", "a search for a step's saddles with the learned potential PET-MAD (89 atoms): 1,259 s on 16 vCPUs (AMD EPYC).", "rev-vdW-DF2 search for a saddle and its ends in our DFT code, with the learned potential PET-MAD choosing the steps (89 atoms): 778 s on 16 vCPUs (AMD EPYC).", "rev-vdW-DF2 relaxation of a slab in our DFT code (84 atoms): 23 s on 16 vCPUs (AMD EPYC).", "rev-vdW-DF2 single point on a slab in our DFT code, with a search for lower electronic states, 3 runs (84 to 89 atoms): 18 to 309 s each on 16 vCPUs (AMD EPYC).", "r²SCAN+rVV10 single point on a slab in our DFT code, with a search for lower electronic states, 2 runs (84 to 89 atoms): 123 to 193 s each on 16 vCPUs (AMD EPYC).", "optB88-vdW single point on a slab in our DFT code, with a search for lower electronic states, 2 runs (84 to 89 atoms): 34 to 64 s each on 16 vCPUs (AMD EPYC).", "RPBE single point on a slab in our DFT code, with a search for lower electronic states, 2 runs (84 to 89 atoms): 23 to 64 s each on 16 vCPUs (AMD EPYC).", "searches for saddles and their ends with a learned potential, and not DFT (89 atoms): 22 s on one shared H100.", "rev-vdW-DF2 force constants of an adsorbate by finite differences in our DFT code (89 atoms): 504 s on 16 vCPUs (AMD EPYC)."]}